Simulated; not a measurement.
{"formula": "La3NiPd", "space_group": "C2/m", "property": "Bader charges", "method": {"name": "r²SCAN, with Bader's analysis of the density", "program": "our DFT code", "known_error": "In our tests on over 100 crystals, our DFT code's and VASP's mean charges of an element differed by 0.01 e in the median, and by about 0.3 e at most, in perchlorates, where our DFT code's match a calculation with all the electrons."}, "notes": ["Sites are numbered by element in the order of the structure's list, and are given only where an element's atoms differ by 0.05 e or more.", "A Bader charge is not an oxidation state: in a salt it's usually smaller, and in an alloy it also counts how the atoms share the space.", "Our own script averages the atoms' charges, and gives any maximum of the density on a bond between two like atoms of a non-metal or metalloid to those atoms.", "Electrons between the atoms, as in an electride, count as an atom's unless the density has a maximum there."], "caution": "The crystal's structure or ground state is in some doubt; see the notes after the results.", "structure": {"cell": {"a": 16.105, "b": 4.044, "c": 8.452, "beta": 96.77}, "sites": [["La", "4i", 0.0527, 0, 0.3188], ["La", "4i", 0.2308, 0, 0.6968], ["La", "4i", 0.3939, 0, 0.0411], ["Ni", "4i", 0.214, 0, 0.0688], ["Pd", "4i", 0.4061, 0, 0.4246]], "relaxed_in": "r²SCAN", "starting_structure": "a calculated one from the Alexandria database"}, "values": {"mean_charges_e": {"La": 0.95, "Ni": -1.22, "Pd": -1.62}, "charges_of_unlike_sites_e": {"La1": 1.03, "La2": 1.16, "La3": 0.65}, "mean_basin_volumes_Å3": {"La": 28.1, "Ni": 21.4, "Pd": 31.0}}, "ground_state": {"method": "r²SCAN", "program": "our DFT code", "energy_above_hull_meV_per_atom": 29, "magnetic_order": "ferromagnetic", "kind_of_order_is_decided_in_this_method": false}, "notes_on_the_results": {"notes": ["The remaining notes are on the crystal's structure and ground state.", "The magnetic order is undecided, since a rougher run with opposed spins, which are slight within the atomic spheres, ended near or below parallel spins and wasn't followed up. DFT often gives a metal weak moments that the real one lacks, so this one's may not be real."]}, "run_times": {"this_property": ["Our DFT code, r²SCAN single point with Bader charges (10 atoms, 360 k-points, spin-polarised): 86 s on 16 vCPUs (AMD EPYC)."]}}